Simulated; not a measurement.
{"material": "amorphous Si₀.₆Ga₀.₄O₁.₈ on monolayer MoS₂", "family": "amorphous insulators on monolayer channels", "design": {"channel": "MoS2", "host": "Si", "guest": "Ga", "share": 0.4, "nitrogen": 0}, "what": "one periodic stack of amorphous Si₀.₆Ga₀.₄O₁.₈ and monolayer MoS₂, with two interfaces", "formula": "Ga18Mo12H8O85S24Si27", "method": "A stack is periodic, with one perfect trigonal prismatic sheet of 12 formula units between the two faces of a film of the insulator. The film was melted and quenched alone by the learned potential PET-MAD, with every mass set to 25 u, and four hydrogens on each face, which extra anions balance (two H₂O in an oxide). Restraints kept it within 21 Å, the anions apart, and each hydrogen on an anion near its face. That potential, with D3's dispersion, laid the sheet on the film and set the stack's height. Then r²SCAN+rVV10 relaxed its atoms for up to about eight steps at Γ, and r²SCAN at one other k-point lined up the sheet and the film's middle by the potentials at their atoms. The insulator's edges are medians over 6 cells of the glass alone, which PET-MAD quenched and r²SCAN relaxed. They are from PBE0 with 1/ε∞ of exact exchange, in one snapshot of PET-MAD's zero-point and 300 K vibrations. The sheet is cut from the 2H crystal, as r²SCAN+rVV10 relaxes that. Its edges are the free sheet's in HSE06, each moved as spin–orbit coupling moves r²SCAN's. The code is our DFT code, but for the crystal, the spin–orbit shifts and the glass's ε∞, which are VASP's.", "check_against_measurements": {"summary": "This method failed its check, against 20 barriers for holes by photoemission on MoS₂ and WS₂ of one or more layers. A change of insulator was 1.31 eV off (root mean square), where 0.5 was allowed and predicting no change gives 1.28. The values were 1.0 eV off, and the worst, one each of TiO₂ and ZnO, 2.5 eV. Three changes of channel on silica were 0.95 eV off, against 0.57. Six conduction edges by internal photoemission were from 0.4 eV too low to 1.4 eV too high. These figures are from before hydrogen was tethered to the anions in the melt. The channel's gap, which the barrier for electrons subtracts, is unchecked, as are the density, the permittivity and the bonds.", "properties": {}}, "caveats": ["The barriers rest on the dipoles of the film's faces, which the potential and the assumed amount of hydrogen set, and the standard errors leave that out. The potential feels no long-range field, and nothing keeps a film unpolarised. So a stack's barriers are for the film's middle, between faces whose own can differ by 2 eV. An insulator that is grown on a sheet may meet it quite differently, and its screening of the sheet's gap isn't included.", "A stack has a gap if r²SCAN gives it over 0.3 eV at its one k-point. The others are averaged in, and the mean is unsound if they are the majority.", "By our own rule, a cell is partly crystallised if its cations' strongest Bragg peak is over half a perfect crystal's. Glassy ones have 0.15 to 0.4 of it, and some lie between.", "The hybrid's gaps of these glasses can miss those of real films by about 2 eV either way. Silica's is 9.9 eV against a measured 8.9 (Afanas'ev and Stesmans, 2000).", "The quick quench leaves defects in some films, such as molecules of water, or silicon with under four anions."], "against_photoemission": "This very pair wasn't compared. In the check's SiO₂ on monolayer MoS₂, the insulator's conduction edge over the channel's valence edge is 1.41 eV above one group's measured value. In the check's SiO₂ on multilayer MoS₂, the insulator's conduction edge over the channel's valence edge is 0.97 eV above one group's measured value. This design may miss by another amount.", "this_stack": {"electron_barrier_ev": 1.545, "hole_barrier_ev": 3.68, "r2scan_gap_at_one_k_point_ev": 2.126}, "mean_of_all_stacks": {"electron_barrier_ev": 1.469, "hole_barrier_ev": 3.758, "percent_with_a_gap": 100.0}, "partly_crystallised": false, "strongest_bragg_peak_of_the_cations": 0.22, "closest_pair_across_without_hydrogen": {"atoms": "S–O", "angstrom": 2.93}, "hydrogens_on_no_anion": 0, "oxygens_with_two_or_more_hydrogens": 1, "silicons_with_under_four_anions": 0, "quench_ps": 14.4, "structure_from_learned_potential": {"lattice_angstrom": [[11.0, 0.0, 0.0], [-5.5, 9.526, 0.0], [0.0, 0.0, 26.464]], "sites_fractional": [["Mo", 0.1875, 0.6735, 0.0578], ["S", 0.8534, 0.3407, 0.9978], ["S", 0.8522, 0.3399, 0.1151], ["Mo", 0.3526, 0.0073, 0.0565], ["S", 0.0223, 0.6734, 0.9997], ["S", 0.0191, 0.6737, 0.116], ["Mo", 0.1864, 0.1736, 0.0564], ["S", 0.8561, 0.8429, 0.9972], ["S", 0.8519, 0.8403, 0.1147], ["Mo", 0.3535, 0.507, 0.0561], ["S", 0.0205, 0.174, 0.9975], ["S", 0.02, 0.1735, 0.115], ["Mo", 0.5202, 0.8404, 0.056], ["S", 0.1864, 0.508, 0.9982], ["S", 0.1867, 0.5056, 0.1155], ["Mo", 0.5194, 0.3402, 0.0559], ["S", 0.1864, 0.007, 0.9978], ["S", 0.1874, 0.0086, 0.1155], ["Mo", 0.6875, 0.6748, 0.0547], ["S", 0.3522, 0.3399, 0.9973], ["S", 0.3535, 0.341, 0.1149], ["Mo", 0.854, 0.0078, 0.0561], ["S", 0.5192, 0.6739, 0.9966], ["S", 0.5227, 0.6745, 0.1137], ["Mo", 0.6858, 0.1731, 0.0562], ["S", 0.3517, 0.8398, 0.9981], ["S", 0.355, 0.8421, 0.1156], ["Mo", 0.8528, 0.5069, 0.0567], ["S", 0.5188, 0.1727, 0.9974], ["S", 0.5194, 0.1741, 0.1148], ["Mo", 0.0207, 0.8415, 0.0569], ["S", 0.6877, 0.5067, 0.9969], ["S", 0.6857, 0.5096, 0.1139], ["Mo", 0.0198, 0.3396, 0.0564], ["S", 0.6871, 0.0072, 0.9973], ["S", 0.6867, 0.0071, 0.1147], ["O", 0.6284, 0.9108, 0.4583], ["Si", 0.4917, 0.4962, 0.513], ["Si", 0.9811, 0.2381, 0.5397], ["O", 0.5416, 0.284, 0.6851], ["O", 0.1003, 0.1927, 0.4378], ["Ga", 0.0696, 0.0394, 0.8212], ["Si", 0.5363, 0.3734, 0.2471], ["O", 0.7578, 0.9161, 0.5869], ["O", 0.0439, 0.271, 0.3274], ["Ga", 0.9975, 0.1765, 0.3844], ["Si", 0.0847, 0.0152, 0.5503], ["Si", 0.2894, 0.7029, 0.7466], ["O", 0.233, 0.454, 0.4181], ["O", 0.1046, 0.3643, 0.5073], ["Si", 0.5309, 0.6899, 0.7067], ["O", 0.7084, 0.7797, 0.3935], ["O", 0.8841, 0.7448, 0.8079], ["Ga", 0.7063, 0.9797, 0.5292], ["Si", 0.0966, 0.3887, 0.7488], ["Ga", 0.0184, 0.0169, 0.6942], ["Si", 0.9473, 0.2567, 0.6541], ["O", 0.4324, 0.6953, 0.7518], ["O", 0.0482, 0.6641, 0.6455], ["O", 0.2346, 0.3711, 0.7609], ["O", 0.1105, 0.8523, 0.7212], ["O", 0.971, 0.7317, 0.9012], ["Si", 0.9489, 0.7297, 0.4964], ["O", 0.6908, 0.7432, 0.7286], ["O", 0.9064, 0.0891, 0.663], ["O", 0.3845, 0.6454, 0.2087], ["O", 0.2295, 0.5682, 0.6181], ["O", 0.0591, 0.5531, 0.4141], ["O", 0.2735, 0.8273, 0.5965], ["O", 0.5753, 0.6244, 0.4724], ["O", 0.7894, 0.4185, 0.3597], ["Ga", 0.6992, 0.9729, 0.6582], ["O", 0.601, 0.4404, 0.5252], ["O", 0.1944, 0.9584, 0.2609], ["O", 0.521, 0.9126, 0.5428], ["O", 0.6292, 0.5105, 0.3956], ["O", 0.3048, 0.6831, 0.4659], ["O", 0.2094, 0.1341, 0.6959], ["O", 0.1397, 0.4234, 0.8762], ["Ga", 0.7555, 0.9055, 0.7727], ["Si", 0.8749, 0.7754, 0.8674], ["O", 0.6116, 0.062, 0.6307], ["O", 0.3617, 0.8022, 0.2809], ["Si", 0.5913, 0.6447, 0.8424], ["O", 0.387, 0.9814, 0.4708], ["O", 0.9491, 0.2908, 0.7764], ["O", 0.2788, 0.8124, 0.7839], ["Si", 0.2388, 0.9715, 0.468], ["O", 0.4759, 0.6498, 0.3021], ["Ga", 0.3227, 0.3345, 0.7046], ["Si", 0.2004, 0.3449, 0.4639], ["O", 0.887, 0.5865, 0.5281], ["O", 0.4416, 0.139, 0.6008], ["Ga", 0.3568, 0.5101, 0.6159], ["Si", 0.2509, 0.1309, 0.2709], ["O", 0.9517, 0.8492, 0.539], ["Si", 0.2108, 0.6977, 0.6351], ["O", 0.9256, 0.8343, 0.6618], ["O", 0.1986, 0.2252, 0.8466], ["O", 0.9917, 0.2949, 0.2331], ["Si", 0.4294, 0.7561, 0.3267], ["O", 0.3056, 0.325, 0.6316], ["Ga", 0.7736, 0.2061, 0.7462], ["O", 0.1283, 0.0158, 0.6075], ["O", 0.742, 0.3716, 0.5897], ["O", 0.2803, 0.1657, 0.3301], ["Ga", 0.9637, 0.5651, 0.3622], ["O", 0.7364, 0.6105, 0.6005], ["Si", 0.6299, 0.3888, 0.3619], ["Si", 0.2426, 0.9295, 0.762], ["O", 0.817, 0.0548, 0.3866], ["O", 0.9533, 0.0071, 0.7624], ["Si", 0.1022, 0.2853, 0.2712], ["O", 0.2955, 0.6768, 0.3646], ["Si", 0.9868, 0.7301, 0.6858], ["O", 0.0248, 0.118, 0.5433], ["O", 0.4259, 0.5322, 0.8567], ["O", 0.1207, 0.1504, 0.2542], ["Ga", 0.4459, 0.9736, 0.5922], ["O", 0.2027, 0.9977, 0.807], ["O", 0.5794, 0.3971, 0.3054], ["Si", 0.74, 0.4981, 0.5617], ["Ga", 0.299, 0.1525, 0.6296], ["O", 0.7098, 0.6765, 0.8863], ["O", 0.5066, 0.4969, 0.2289], ["O", 0.9435, 0.9449, 0.8711], ["O", 0.5559, 0.8783, 0.3595], ["O", 0.4609, 0.5668, 0.5603], ["O", 0.6403, 0.2409, 0.771], ["Ga", 0.8201, 0.7949, 0.5999], ["Ga", 0.2284, 0.8333, 0.3099], ["O", 0.5114, 0.2368, 0.3842], ["O", 0.0847, 0.3509, 0.6885], ["O", 0.8169, 0.2699, 0.6778], ["O", 0.8267, 0.1606, 0.5151], ["O", 0.2408, 0.0544, 0.4175], ["O", 0.558, 0.791, 0.6595], ["O", 0.4176, 0.2967, 0.7628], ["Si", 0.4067, 0.5538, 0.2517], ["Ga", 0.3593, 0.3782, 0.8138], ["Si", 0.5013, 0.2153, 0.7412], ["Si", 0.2225, 0.5957, 0.417], ["O", 0.1049, 0.8097, 0.4729], ["Ga", 0.7594, 0.6296, 0.7612], ["Ga", 0.441, 0.8544, 0.4797], ["O", 0.347, 0.3702, 0.4881], ["O", 0.4456, 0.5311, 0.6839], ["O", 0.0459, 0.7061, 0.3187], ["O", 0.7049, 0.0139, 0.7337], ["Si", 0.6865, 0.6507, 0.4282], ["O", 0.3538, 0.9773, 0.348], ["O", 0.6605, 0.376, 0.2133], ["O", 0.3925, 0.2213, 0.2389], ["O", 0.9771, 0.2949, 0.5958], ["O", 0.1506, 0.5522, 0.7588], ["O", 0.388, 0.0486, 0.7356], ["O", 0.8595, 0.6011, 0.7148], ["O", 0.2142, 0.0536, 0.514], ["O", 0.8429, 0.7018, 0.4503], ["O", 0.6384, 0.8036, 0.8236], ["Si", 0.6805, 0.9101, 0.3993], ["O", 0.6004, 0.5409, 0.7987], ["O", 0.2585, 0.4192, 0.2676], ["Si", 0.3531, 0.1099, 0.3717], ["O", 0.288, 0.7526, 0.6897], ["Ga", 0.6335, 0.2439, 0.6354], ["H", 0.0031, 0.2835, 0.1976], ["H", 0.369, 0.7169, 0.2246], ["H", 0.1011, 0.9071, 0.2468], ["H", 0.7235, 0.3526, 0.2301], ["H", 0.9385, 0.6329, 0.9024], ["H", 0.1535, 0.2739, 0.8624], ["H", 0.0875, 0.4516, 0.8543], ["H", 0.236, 0.4993, 0.8756]]}, "structure_after_r2scan": {"lattice_angstrom": [[11.0, 0.0, 0.0], [-5.5, 9.526, 0.0], [0.0, 0.0, 26.464]], "sites_fractional": [["Mo", 0.2212, 0.673, 0.0561], ["S", 0.8868, 0.3403, 0.9958], ["S", 0.8867, 0.3396, 0.1138], ["Mo", 0.3868, 0.0066, 0.0551], ["S", 0.0563, 0.6733, 0.9974], ["S", 0.0534, 0.6733, 0.1147], ["Mo", 0.2205, 0.1734, 0.0548], ["S", 0.8883, 0.8414, 0.996], ["S", 0.8863, 0.8399, 0.1138], ["Mo", 0.3873, 0.5066, 0.055], ["S", 0.0539, 0.1732, 0.9955], ["S", 0.0539, 0.1736, 0.1137], ["Mo", 0.5539, 0.84, 0.0551], ["S", 0.2211, 0.5077, 0.9962], ["S", 0.2194, 0.504, 0.114], ["Mo", 0.554, 0.3403, 0.0546], ["S", 0.22, 0.0061, 0.9959], ["S", 0.2203, 0.0072, 0.1142], ["Mo", 0.7207, 0.674, 0.054], ["S", 0.3869, 0.3401, 0.9956], ["S", 0.3874, 0.3398, 0.1138], ["Mo", 0.8871, 0.007, 0.0548], ["S", 0.5529, 0.6735, 0.9956], ["S", 0.5554, 0.6734, 0.1134], ["Mo", 0.72, 0.173, 0.0548], ["S", 0.3864, 0.8392, 0.9964], ["S", 0.3882, 0.841, 0.1145], ["Mo", 0.8872, 0.5069, 0.0552], ["S", 0.5532, 0.1727, 0.9958], ["S", 0.5538, 0.1738, 0.1138], ["Mo", 0.0539, 0.8401, 0.0552], ["S", 0.7213, 0.5068, 0.9954], ["S", 0.7203, 0.5084, 0.1131], ["Mo", 0.0536, 0.3398, 0.0545], ["S", 0.7201, 0.0064, 0.9958], ["S", 0.7206, 0.0068, 0.114], ["O", 0.6201, 0.9077, 0.4571], ["Si", 0.4787, 0.4927, 0.5146], ["Si", 0.9744, 0.2358, 0.5413], ["O", 0.5207, 0.2794, 0.6841], ["O", 0.0883, 0.1889, 0.4408], ["Ga", 0.0546, 0.0338, 0.8226], ["Si", 0.5336, 0.3776, 0.25], ["O", 0.7463, 0.9154, 0.5869], ["O", 0.043, 0.2707, 0.3287], ["Ga", 0.9946, 0.1722, 0.3847], ["Si", 0.0833, 0.0167, 0.5541], ["Si", 0.2794, 0.7064, 0.7454], ["O", 0.2298, 0.4501, 0.4196], ["O", 0.0972, 0.3634, 0.5093], ["Si", 0.5212, 0.6906, 0.7071], ["O", 0.6809, 0.7618, 0.3913], ["O", 0.8792, 0.7471, 0.8072], ["Ga", 0.698, 0.9761, 0.5277], ["Si", 0.0833, 0.3914, 0.749], ["Ga", 0.0073, 0.019, 0.6961], ["Si", 0.9336, 0.2558, 0.6547], ["O", 0.4215, 0.6971, 0.7514], ["O", 0.0423, 0.6721, 0.6445], ["O", 0.2216, 0.3749, 0.7616], ["O", 0.1005, 0.8559, 0.7218], ["O", 0.9592, 0.7176, 0.8995], ["Si", 0.9378, 0.7347, 0.4983], ["O", 0.6816, 0.7453, 0.7284], ["O", 0.894, 0.0886, 0.6637], ["O", 0.3878, 0.6495, 0.207], ["O", 0.2194, 0.5688, 0.6203], ["O", 0.0526, 0.5432, 0.4102], ["O", 0.2672, 0.8268, 0.5939], ["O", 0.5536, 0.6162, 0.472], ["O", 0.7799, 0.4084, 0.3567], ["Ga", 0.6873, 0.9722, 0.6578], ["O", 0.5913, 0.4415, 0.5268], ["O", 0.1884, 0.9605, 0.2607], ["O", 0.5142, 0.9134, 0.5416], ["O", 0.6327, 0.5016, 0.4022], ["O", 0.2922, 0.6806, 0.4653], ["O", 0.1968, 0.1376, 0.6979], ["O", 0.1341, 0.4385, 0.8676], ["Ga", 0.742, 0.9046, 0.7734], ["Si", 0.8663, 0.7685, 0.8675], ["O", 0.601, 0.0619, 0.6303], ["O", 0.3556, 0.8035, 0.2806], ["Si", 0.5832, 0.6395, 0.8417], ["O", 0.3753, 0.9759, 0.4715], ["O", 0.9353, 0.2939, 0.7763], ["O", 0.2688, 0.8139, 0.7837], ["Si", 0.2292, 0.9708, 0.4689], ["O", 0.4795, 0.6593, 0.3006], ["Ga", 0.3086, 0.3367, 0.7059], ["Si", 0.1914, 0.3414, 0.466], ["O", 0.8759, 0.5883, 0.528], ["O", 0.4345, 0.1414, 0.5999], ["Ga", 0.3459, 0.51, 0.6172], ["Si", 0.2465, 0.1331, 0.2712], ["O", 0.9472, 0.8527, 0.5427], ["Si", 0.2037, 0.7021, 0.6345], ["O", 0.916, 0.8383, 0.6627], ["O", 0.1777, 0.2216, 0.8468], ["O", 0.9915, 0.3079, 0.2366], ["Si", 0.4259, 0.759, 0.3257], ["O", 0.293, 0.3246, 0.6323], ["Ga", 0.76, 0.2057, 0.7465], ["O", 0.1299, 0.0132, 0.6104], ["O", 0.7335, 0.3744, 0.591], ["O", 0.2693, 0.1604, 0.331], ["Ga", 0.9566, 0.5503, 0.3574], ["O", 0.7277, 0.6129, 0.6016], ["Si", 0.6231, 0.3843, 0.3631], ["Si", 0.2317, 0.931, 0.7629], ["O", 0.8176, 0.0396, 0.3865], ["O", 0.9402, 0.0066, 0.7636], ["Si", 0.1032, 0.2932, 0.2721], ["O", 0.2955, 0.6717, 0.3643], ["Si", 0.9793, 0.7346, 0.6855], ["O", 0.0255, 0.1223, 0.5496], ["O", 0.4186, 0.5274, 0.8565], ["O", 0.1221, 0.16, 0.2535], ["Ga", 0.4381, 0.9761, 0.5901], ["O", 0.1923, 0.9991, 0.808], ["O", 0.5663, 0.4055, 0.3094], ["Si", 0.7309, 0.5004, 0.5627], ["Ga", 0.2966, 0.1569, 0.6329], ["O", 0.7012, 0.6685, 0.8853], ["O", 0.5041, 0.4987, 0.2294], ["O", 0.9332, 0.9375, 0.8729], ["O", 0.5512, 0.8853, 0.3582], ["O", 0.4494, 0.5662, 0.5614], ["O", 0.629, 0.2459, 0.7698], ["Ga", 0.811, 0.7974, 0.6012], ["Ga", 0.2178, 0.8299, 0.3078], ["O", 0.5034, 0.2295, 0.3832], ["O", 0.0712, 0.3492, 0.6889], ["O", 0.803, 0.2695, 0.6782], ["O", 0.8238, 0.1548, 0.514], ["O", 0.2349, 0.0592, 0.4195], ["O", 0.548, 0.7902, 0.6593], ["O", 0.4035, 0.2978, 0.7638], ["Si", 0.4075, 0.5597, 0.2513], ["Ga", 0.3382, 0.3728, 0.8153], ["Si", 0.4872, 0.2174, 0.7417], ["Si", 0.2172, 0.5907, 0.4158], ["O", 0.0911, 0.8105, 0.4726], ["Ga", 0.7542, 0.6328, 0.7606], ["Ga", 0.4316, 0.8501, 0.479], ["O", 0.3347, 0.3621, 0.4915], ["O", 0.4354, 0.531, 0.6848], ["O", 0.0388, 0.6933, 0.3151], ["O", 0.6921, 0.0139, 0.7344], ["Si", 0.6714, 0.6453, 0.4301], ["O", 0.3338, 0.9661, 0.3505], ["O", 0.6631, 0.3858, 0.2186], ["O", 0.3929, 0.2229, 0.2419], ["O", 0.9614, 0.2935, 0.5963], ["O", 0.1379, 0.5564, 0.7552], ["O", 0.3762, 0.0504, 0.7364], ["O", 0.8521, 0.6035, 0.7135], ["O", 0.2073, 0.0524, 0.5156], ["O", 0.8265, 0.7182, 0.4558], ["O", 0.628, 0.7993, 0.8242], ["Si", 0.6713, 0.9033, 0.3979], ["O", 0.5951, 0.5415, 0.7968], ["O", 0.2587, 0.4285, 0.2695], ["Si", 0.3427, 0.1052, 0.3724], ["O", 0.282, 0.762, 0.6888], ["Ga", 0.622, 0.2438, 0.6355], ["H", 0.0125, 0.3289, 0.2013], ["H", 0.3706, 0.7214, 0.2211], ["H", 0.1119, 0.9144, 0.237], ["H", 0.6934, 0.319, 0.225], ["H", 0.9078, 0.6236, 0.9127], ["H", 0.1314, 0.269, 0.8621], ["H", 0.0807, 0.4818, 0.8572], ["H", 0.2266, 0.5142, 0.8764]]}, "definitions": "The barrier for holes is the channel's valence edge less the insulator's, and that for electrons is the insulator's conduction edge less the channel's. By our own rule, the glass's valence edge passes over one filled level for every 20 anions, which in oxides usually puts it 0.2 to 0.7 eV under the highest, and with nitrogen can put it further. Its conduction edge passes over up to as many empty levels that are spread over fewer than ten atoms.", "run_times": ["r²SCAN and HSE06 on the channel in our DFT code, 2 runs (3 to 12 atoms): 8 to 30 s each on 16 vCPUs (AMD EPYC, Intel Xeon).", "melt, quench and vibrations of the glass with PET-MAD, 6 runs (112 atoms): 2,393 to 4,398 s each on 4 vCPUs (AMD EPYC).", "r²SCAN relaxation of the glass in our DFT code, 6 runs (112 atoms): 117 to 2,294 s each on 16 vCPUs (AMD EPYC, Intel Xeon).", "levels of the glass in our DFT code, once with HSE06 and twice with dielectric-dependent PBE0, 6 runs (112 atoms): 257 to 358 s each on 16 vCPUs (AMD EPYC).", "melt and quench of the film with PET-MAD, 16 runs (138 atoms): 972 to 2,376 s each on 4 vCPUs (AMD EPYC, Intel Xeon).", "relaxation of the sheet on the film with PET-MAD and D3, 16 runs (174 atoms): 334 to 1,632 s each on 4 vCPUs (AMD EPYC, Intel Xeon).", "r²SCAN+rVV10 relaxation of the stack in our DFT code, 16 runs (174 atoms): 50 to 188 s each on 16 vCPUs (AMD EPYC, Intel Xeon)."]}